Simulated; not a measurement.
{"material": "amorphous SiO₂/largely crystalline HfO₂ with an oxide layer of 75% Ta and 25% Ba", "family": "dipole layers between amorphous silica and largely crystalline hafnia", "design": {"dopant": "Ta", "codopant": "Ba", "share": 25}, "added_cations_1e14_per_cm2": {"Ba": 1.81, "Ta": 5.44}, "method": "Learned potentials made this structure. NEP89 quenched the two films, and PET-MAD relaxed them, and then, with every mass set to 25 u, melted the middle of the stack at 5000 K, held it at 3200 K for 4.5 ps, cooled it to 1400 K in 9 ps and then to 100 K, and relaxed it. r²SCAN at 500 eV (PAW, Γ point, dipole correction) then relaxed it for up to 12 steps, towards 0.12 eV/Å. Atoms tagged 0 stayed where the potentials put them, and those tagged 2 moved as one body. The undoped stacks' and crystalline oxides' values were calculated beforehand in the DFT code, with the same PAW files. A threshold shift is the vacuum step of a blank, which is the same stack with a layer of HfO₂, less this stack's.", "check_against_measurements": "This method missed its check: for six elements, differences between mean shifts were 0.32 V off, where 0.25 was allowed and predicting no change gives 0.44. That supports a large change's direction, and not its size. The other quantities are unchecked. No measured shift was compared for Ba.", "limits": "There is no silicon channel, gate metal or fixed charge, and the layer was put at the interface by hand. The potentials have no explicit long-range electrostatics. PET-MAD's energies favour large dipoles more than r²SCAN's do, so it probably exaggerates differences between layers. The slab's free faces can set its gap. The melt's height is fixed by an assumed volume for each oxide, which the added thickness mostly repeats.", "note": "This is one small glass. Its step scatters from glass to glass by 0.6 to 1.2 V, depending on the layer, so only the mean of many is a prediction. A state's shares are as the DFT code divides it among the atoms, and another division would give other shares.", "zero_of_the_shifts": "The blank only adds HfO₂ to HfO₂, which should shift nothing, yet its vacuum step lies 0.26 ± 0.05 V from that of the stack with no layer, for an unknown cause. So the zero of these shifts is unsure by about that much, and those from the blank were mostly more negative than the measured ones.", "threshold_shift_of_all_cells_V": {"mean": -0.51, "standard_error": 0.082, "cells": 127, "mean_from_the_stack_with_no_layer": -0.246}, "r2SCAN": {"vacuum_step_hafnia_less_silica_eV": -1.842, "slab_gap_eV": 3.471, "highest_filled_state_shares": {"O": 0.94, "Si": 0.05, "Hf": 0.0, "Ba": 0.01, "Ta": 0.0}, "lowest_empty_state_shares": {"O": 0.39, "Si": 0.0, "Hf": 0.58, "Ba": 0.0, "Ta": 0.03}, "threshold_shift_V": -0.085, "largest_force_left_eV_per_angstrom": 0.104, "dopants": {"Ba": {"effective_coordination_number": 5.85, "oxygen_bond_angstrom": 2.696, "share_of_its_oxygens_on_Si": 0.5, "share_of_its_oxygens_on_Hf": 0.25}, "Ta": {"effective_coordination_number": 4.92, "oxygen_bond_angstrom": 1.946, "share_of_its_oxygens_on_Si": 0.25, "share_of_its_oxygens_on_Hf": 0.61}}, "Si_O_Si_bridges": 43, "oxygens_on_one_Si": 10, "O_O_bonds": 0}, "structure_from_the_learned_potentials": {"cell_angstrom": [10.5, 10.5, 30.0], "elements": "O O O O Si O O Si Si Si O O Si O O O O Si Si O O O O O Si Si O Si O O O O O Si Si Si O Si Si Si Si O O O O O O Si O O O O O O O O O O Si Si Si O O Si O O Si O O O Si O O O O O Hf O O Hf O O O O Hf O O O O O O O Hf O Hf O Hf O O Hf O O Hf Hf Hf Hf O Hf Hf O O Hf O O Hf O O O O O O Hf Hf O Hf O O O O O Hf Hf Hf O O Hf O Hf O O Hf O O O O O O O Ba Ta Ba Ta O O Ta Ta Ta O O O O O O O O O O Ta O", "tags": "1011010000011000100100010110010101111111100011011001010111101110100100012111122221221221111122111222111211122112121221212111211212122222122112221111111111111111111111111", "positions_angstrom": [[2.13, 6.762, 10.76], [8.428, 9.501, 7.557], [1.111, 2.53, 9.834], [0.739, 6.13, 12.85], [6.46, 1.243, 6.08], [3.133, 7.448, 20.941], [7.334, 5.438, 5.797], [0.918, 10.482, 6.594], [5.293, 10.36, 8.325], [8.407, 6.592, 6.256], [3.147, 2.494, 6.163], [8.821, 5.01, 12.522], [6.684, 9.796, 10.678], [2.041, 4.934, 6.134], [6.105, 4.55, 8.047], [6.341, 0.931, 7.673], [5.295, 10.21, 9.933], [0.314, 2.493, 8.407], [7.405, 8.448, 8.252], [2.089, 9.784, 10.405], [0.814, 1.424, 7.317], [8.409, 8.034, 5.425], [5.873, 8.886, 7.864], [4.711, 5.273, 10.241], [0.693, 5.272, 7.001], [4.911, 2.22, 11.355], [6.074, 1.539, 12.156], [3.574, 0.929, 6.209], [9.287, 2.164, 8.8], [5.309, 2.77, 9.838], [3.861, 0.274, 7.684], [3.559, 1.394, 11.014], [2.281, 0.068, 5.696], [0.801, 9.454, 9.444], [2.238, 6.741, 12.4], [10.349, 5.071, 12.004], [4.433, 3.544, 12.202], [0.852, 6.584, 9.766], [9.054, 1.141, 10.024], [7.545, 5.785, 13.207], [2.613, 0.274, 11.651], [7.872, 6.982, 7.748], [10.147, 10.115, 5.646], [5.003, 0.852, 5.41], [6.471, 9.364, 12.203], [0.142, 8.025, 9.798], [0.218, 3.897, 7.666], [4.973, 1.081, 15.881], [1.266, 1.093, 12.128], [9.927, 5.966, 6.23], [1.153, 6.205, 8.229], [7.476, 5.196, 14.694], [7.592, 0.254, 5.42], [2.257, 7.999, 13.37], [3.555, 4.084, 8.174], [7.64, 0.542, 10.324], [3.582, 5.893, 12.644], [8.459, 3.614, 16.365], [0.583, 2.322, 11.374], [6.264, 4.364, 6.415], [4.728, 5.079, 11.862], [10.165, 0.006, 9.85], [10.36, 5.477, 10.434], [4.898, 4.13, 9.088], [9.47, 1.988, 11.366], [6.743, 2.852, 5.966], [3.355, 4.049, 6.548], [0.636, 3.679, 12.229], [0.94, 9.397, 7.798], [4.732, 4.597, 5.86], [8.635, 9.6, 5.948], [7.398, 8.547, 9.878], [4.497, 9.557, 22.774], [6.001, 7.32, 20.077], [9.762, 6.014, 19.75], [7.633, 2.512, 18.963], [9.754, 2.382, 19.992], [7.266, 0.81, 24.534], [1.968, 9.555, 22.568], [0.726, 2.557, 24.156], [7.266, 7.813, 24.546], [8.153, 9.886, 14.401], [7.266, 4.306, 24.54], [4.823, 4.311, 24.583], [4.617, 0.556, 19.265], [4.822, 7.805, 24.585], [4.502, 2.559, 22.769], [9.026, 9.665, 19.027], [8.558, 0.953, 20.969], [8.452, 4.039, 20.927], [3.093, 4.571, 20.855], [9.38, 8.772, 16.771], [5.971, 2.558, 24.163], [9.744, 9.556, 22.777], [3.552, 9.092, 14.629], [0.752, 3.76, 20.156], [6.499, 2.778, 20.623], [4.824, 0.81, 24.585], [7.217, 6.066, 22.585], [5.97, 9.557, 24.166], [8.333, 7.899, 20.995], [0.561, 8.026, 20.604], [5.878, 7.828, 17.921], [0.721, 6.058, 24.159], [2.462, 2.589, 20.361], [1.627, 9.746, 20.394], [0.348, 0.441, 15.966], [3.383, 7.807, 23.054], [5.966, 6.058, 24.166], [2.057, 8.36, 15.99], [4.605, 2.582, 19.836], [8.63, 7.809, 23.067], [1.022, 9.213, 18.346], [7.216, 9.559, 22.581], [4.439, 6.106, 20.246], [4.5, 6.059, 22.766], [10.078, 4.311, 24.587], [10.357, 1.654, 18.157], [2.019, 7.811, 24.532], [6.21, 9.588, 18.796], [9.746, 6.061, 22.773], [1.155, 6.085, 20.5], [7.507, 9.726, 20.402], [3.22, 0.695, 20.963], [3.386, 4.309, 23.051], [2.621, 1.648, 18.537], [6.029, 0.702, 20.691], [1.973, 2.56, 22.568], [1.514, 6.696, 18.538], [2.019, 4.304, 24.525], [7.729, 6.041, 20.362], [3.388, 0.808, 23.051], [8.634, 4.31, 23.066], [10.079, 0.809, 24.585], [9.749, 2.561, 22.773], [0.724, 9.555, 24.158], [0.755, 1.082, 20.533], [8.636, 0.809, 23.063], [2.019, 0.805, 24.522], [9.618, 6.26, 16.746], [9.945, 7.668, 18.465], [1.97, 6.064, 22.572], [10.077, 7.806, 24.59], [7.221, 2.563, 22.579], [3.305, 9.441, 19.13], [4.346, 8.705, 16.831], [5.341, 1.248, 17.481], [6.459, 4.631, 17.476], [10.322, 8.269, 14.492], [6.71, 8.822, 13.99], [7.88, 1.969, 13.707], [2.667, 8.142, 17.75], [3.321, 0.893, 15.833], [7.96, 1.008, 16.705], [7.002, 2.817, 17.116], [9.442, 0.087, 17.267], [1.684, 1.596, 16.84], [6.864, 7.378, 16.129], [4.13, 6.716, 18.336], [7.88, 7.362, 13.395], [1.555, 3.211, 16.274], [3.289, 10.219, 12.984], [6.007, 4.76, 20.497], [7.768, 6.8, 18.395], [5.453, 10.309, 14.965], [6.213, 5.517, 12.366], [5.859, 2.414, 15.478], [7.865, 5.719, 16.524], [4.998, 7.916, 14.145]]}, "structure_after_r2SCAN": {"cell_angstrom": [10.5, 10.5, 30.0], "elements": "O O O O Si O O Si Si Si O O Si O O O O Si Si O O O O O Si Si O Si O O O O O Si Si Si O Si Si Si Si O O O O O O Si O O O O O O O O O O Si Si Si O O Si O O Si O O O Si O O O O O Hf O O Hf O O O O Hf O O O O O O O Hf O Hf O Hf O O Hf O O Hf Hf Hf Hf O Hf Hf O O Hf O O Hf O O O O O O Hf Hf O Hf O O O O O Hf Hf Hf O O Hf O Hf O O Hf O O O O O O O Ba Ta Ba Ta O O Ta Ta Ta O O O O O O O O O O Ta O", "tags": "1011010000011000100100010110010101111111100011011001010111101110100100012111122221221221111122111222111211122112121221212111211212122222122112221111111111111111111111111", "positions_angstrom": [[2.162, 6.702, 10.702], [8.428, 9.501, 7.557], [1.114, 2.517, 9.829], [0.77, 6.106, 12.811], [6.46, 1.243, 6.08], [3.037, 7.383, 20.718], [7.334, 5.438, 5.797], [0.918, 10.482, 6.594], [5.293, 10.36, 8.325], [8.407, 6.592, 6.256], [3.147, 2.494, 6.163], [8.846, 4.959, 12.492], [6.675, 9.79, 10.689], [2.041, 4.934, 6.134], [6.105, 4.55, 8.047], [6.341, 0.931, 7.673], [5.288, 10.206, 9.934], [0.314, 2.493, 8.407], [7.405, 8.448, 8.252], [2.101, 9.783, 10.361], [0.814, 1.424, 7.317], [8.409, 8.034, 5.425], [5.873, 8.886, 7.864], [4.66, 5.276, 10.212], [0.693, 5.272, 7.001], [4.896, 2.209, 11.321], [6.011, 1.451, 12.119], [3.574, 0.929, 6.209], [9.287, 2.164, 8.8], [5.334, 2.776, 9.83], [3.861, 0.274, 7.684], [3.512, 1.451, 10.944], [2.281, 0.068, 5.696], [0.797, 9.443, 9.434], [2.262, 6.705, 12.332], [10.376, 5.034, 11.985], [4.491, 3.54, 12.192], [0.851, 6.563, 9.757], [9.052, 1.128, 10.012], [7.554, 5.77, 13.09], [2.629, 0.28, 11.585], [7.872, 6.982, 7.748], [10.147, 10.115, 5.646], [5.003, 0.852, 5.41], [6.506, 9.312, 12.203], [0.156, 8.013, 9.831], [0.218, 3.897, 7.666], [4.884, 1.057, 15.707], [1.267, 1.052, 12.117], [9.927, 5.966, 6.23], [1.153, 6.205, 8.229], [7.335, 5.155, 14.552], [7.592, 0.254, 5.42], [2.262, 8.033, 13.193], [3.555, 4.084, 8.174], [7.642, 0.539, 10.34], [3.592, 5.863, 12.631], [8.353, 3.6, 16.204], [0.598, 2.295, 11.367], [6.264, 4.364, 6.415], [4.74, 5.076, 11.822], [10.157, -0.015, 9.849], [10.37, 5.444, 10.418], [4.898, 4.13, 9.088], [9.485, 1.967, 11.359], [6.743, 2.852, 5.966], [3.355, 4.049, 6.548], [0.668, 3.649, 12.225], [0.94, 9.397, 7.798], [4.732, 4.597, 5.86], [8.635, 9.6, 5.948], [7.405, 8.555, 9.874], [4.371, 9.483, 22.541], [5.879, 7.222, 19.831], [9.627, 5.934, 19.536], [7.505, 2.443, 18.764], [9.634, 2.296, 19.763], [7.14, 0.736, 24.301], [1.842, 9.481, 22.335], [0.6, 2.483, 23.923], [7.14, 7.739, 24.313], [8.121, 9.864, 14.38], [7.139, 4.232, 24.307], [4.696, 4.237, 24.35], [4.501, 0.474, 19.054], [4.696, 7.731, 24.352], [4.375, 2.485, 22.536], [8.881, 9.61, 18.757], [8.442, 0.873, 20.74], [8.325, 3.96, 20.705], [2.955, 4.504, 20.613], [9.374, 8.692, 16.528], [5.845, 2.484, 23.93], [9.618, 9.482, 22.544], [3.529, 9.056, 14.495], [0.62, 3.675, 19.92], [6.358, 2.709, 20.411], [4.698, 0.736, 24.352], [7.091, 5.992, 22.352], [5.843, 9.483, 23.933], [8.207, 7.832, 20.757], [0.442, 7.947, 20.389], [5.76, 7.765, 17.694], [0.594, 5.984, 23.926], [2.339, 2.515, 20.122], [1.509, 9.667, 20.171], [0.237, 0.412, 15.705], [3.257, 7.733, 22.821], [5.839, 5.984, 23.933], [1.969, 8.284, 15.8], [4.473, 2.511, 19.62], [8.504, 7.735, 22.834], [0.924, 9.139, 18.15], [7.089, 9.485, 22.348], [4.308, 6.026, 20.006], [4.374, 5.985, 22.533], [9.952, 4.237, 24.354], [10.224, 1.55, 17.927], [1.893, 7.737, 24.299], [6.078, 9.513, 18.586], [9.62, 5.987, 22.54], [1.01, 5.995, 20.269], [7.392, 9.66, 20.165], [3.1, 0.627, 20.734], [3.26, 4.235, 22.818], [2.493, 1.572, 18.302], [5.912, 0.633, 20.473], [1.846, 2.486, 22.335], [1.399, 6.614, 18.339], [1.893, 4.23, 24.292], [7.603, 5.97, 20.134], [3.262, 0.734, 22.818], [8.508, 4.236, 22.833], [9.953, 0.735, 24.352], [9.622, 2.487, 22.54], [0.598, 9.481, 23.925], [0.636, 1.007, 20.307], [8.51, 0.735, 22.83], [1.893, 0.731, 24.289], [9.543, 6.167, 16.598], [9.822, 7.607, 18.242], [1.844, 5.99, 22.339], [9.951, 7.732, 24.357], [7.095, 2.489, 22.346], [3.198, 9.362, 18.931], [4.249, 8.675, 16.652], [5.244, 1.228, 17.307], [6.372, 4.618, 17.332], [10.324, 8.371, 14.19], [6.709, 8.729, 13.999], [7.854, 1.923, 13.61], [2.549, 8.066, 17.553], [3.235, 0.862, 15.646], [7.837, 1.004, 16.498], [6.876, 2.79, 16.937], [9.314, 0.022, 16.988], [1.57, 1.552, 16.6], [6.813, 7.402, 15.905], [4.013, 6.646, 18.097], [7.928, 7.329, 13.313], [1.438, 3.171, 16.052], [3.357, 10.236, 12.888], [5.875, 4.688, 20.295], [7.67, 6.785, 18.17], [5.416, 10.264, 14.873], [6.247, 5.553, 12.204], [5.74, 2.41, 15.307], [7.797, 5.661, 16.354], [4.959, 7.887, 14.001]]}, "run_times": ["melt and quench of 2 cells with the learned potential PET-MAD, 64 runs (169 atoms): 2,035 to 5,130 s each on 4 vCPUs (AMD EPYC, Intel Xeon).", "r²SCAN relaxation, 128 runs (169 atoms): 124 to 1,449 s each on 16 vCPUs (AMD EPYC, Intel Xeon).", "HSE06 single point, 4 runs (169 atoms): 440 to 736 s each on 16 vCPUs (AMD EPYC, Intel Xeon)."]}